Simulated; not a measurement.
{"formula": "MgGaRhO4", "space_group": "Imma", "property": "lattice thermal conductivity", "of": {"temperature_K": 300}, "method": {"name": "the phonons' Boltzmann equation with three-phonon, four-phonon and isotope scattering, and wave-like tunnelling between branches, on forces from r²SCAN", "program": "The DFT code, phono3py 4.13 and FourPhonon 1.3, with our own scripts for the force constants", "known_error": "In our test of r²SCAN near 300 K on 44 crystals that are bonded in three dimensions, it lay typically 13% above single crystals' measured values and 50% above polycrystals', and one in ten was off by a factor of 2."}, "notes": ["The conductivity is a mean over directions, for the perfect lattice as it is at 0 K, whether or not that survives to this temperature.", "The force constants were fitted to the forces in 100 randomly displaced supercells, with Born charges found by perturbation theory with r²SCAN.", "The strongest bonds set the cubic forces' share, which says little of a loosely held atom.", "The carriers' medians are weighted by the heat that each mode carries, and that of the free path needn't be the product of the other two. These medians follow whichever modes still carry the heat, so more scattering can raise them.", "Branches are counted from the lowest at each wavevector.", "The phonons' mesh has 630 wavevectors, and a listed mode's share of the heat is that of all its equivalent wavevectors together. The modes nearest Γ also stand for the longer waves that the mesh misses, so their shares, and those of the lowest frequencies, depend on the mesh.", "Tunnelling between branches is in the conductivity, and is left out of the shares of the heat and of the medians.", "The grains' walls are taken to scatter every phonon. The values by axis within one grain include tunnelling.", "The crystal is taken as perfectly ordered, and any mixing of its elements on one kind of site, as in a solid solution, would usually lower the conductivity, and greatly if their masses differ widely.", "An element's sites are numbered in the order in which the structure lists them.", "Wavevectors q are in the reciprocal axes of the conventional cell."], "caution": "The crystal's structure or ground state is in some doubt; see the notes after the results.", "values": {"conductivity_W_per_m_K": 52, "conductivity_by_axis_W_per_m_K": {"a": 50, "b": 62, "c": 44}, "isotopically_pure_conductivity_W_per_m_K": 53, "conductivity_in_100_nm_grains_W_per_m_K": 20, "conductivity_by_axis_within_one_100_nm_grain_W_per_m_K": {"a": 20, "b": 24, "c": 15}, "frequency_below_which_heat_is_carried_in_100_nm_grains_cm-1": {"50%": 129, "90%": 275}, "percent_of_heat_by_the_lowest_three_branches_in_100_nm_grains": 65, "lattice_thermal_diffusivity_mm2_per_s": 18, "isochoric_heat_capacity_MJ_per_m3_K": 2.87, "heat_carriers": {"median_free_path_nm": 210, "median_speed_km_per_s": 3.7, "median_lifetime_ps": 49, "percent_of_heat_capacity_that_carries_half_the_heat": 0.99}, "frequency_below_which_heat_is_carried_cm-1": {"50%": 85, "90%": 193}, "percent_of_heat_by_frequency_cm-1": {"0 to 50": 22, "50 to 100": 37, "100 to 150": 24, "150 to 200": 7, "200 to 250": 4, "250 to 300": 2, "over 300": 3}, "percent_of_heat_by_branch": {"1": 26, "2": 36, "3": 24, "4": 2, "5": 2, "6": 1, "7 to 42": 10}, "modes_that_carry_the_most_heat": [{"branch": 3, "at": "q = (0, 1/7, 0)", "equivalent_wavevectors": 2, "frequency_cm-1": 61, "speed_km_per_s": 7.5, "lifetime_ps": 160, "percent_of_heat": 3.1}, {"branch": 2, "at": "q = (1/9, 1/7, 1/5)", "equivalent_wavevectors": 8, "frequency_cm-1": 51, "speed_km_per_s": 4.0, "lifetime_ps": 160, "percent_of_heat": 2.5}, {"branch": 2, "at": "q = (0, 0, 1/5)", "equivalent_wavevectors": 2, "frequency_cm-1": 31, "speed_km_per_s": 3.9, "lifetime_ps": 460, "percent_of_heat": 2.5}, {"branch": 2, "at": "q = (0, 1/7, 0)", "equivalent_wavevectors": 2, "frequency_cm-1": 32, "speed_km_per_s": 3.9, "lifetime_ps": 430, "percent_of_heat": 2.3}, {"branch": 3, "at": "q = (1/9, 0, 0)", "equivalent_wavevectors": 2, "frequency_cm-1": 46, "speed_km_per_s": 7.2, "lifetime_ps": 180, "percent_of_heat": 2.2}, {"branch": 2, "at": "q = (1/9, 1/7, 0)", "equivalent_wavevectors": 4, "frequency_cm-1": 42, "speed_km_per_s": 4.1, "lifetime_ps": 230, "percent_of_heat": 2.1}, {"branch": 1, "at": "q = (1/9, 1/7, 0)", "equivalent_wavevectors": 4, "frequency_cm-1": 39, "speed_km_per_s": 3.9, "lifetime_ps": 250, "percent_of_heat": 2.1}, {"branch": 3, "at": "q = (1/9, 1/7, 1/5)", "equivalent_wavevectors": 8, "frequency_cm-1": 93, "speed_km_per_s": 6.8, "lifetime_ps": 43, "percent_of_heat": 2.0}], "heat_capacity_weighted_anharmonic_linewidth_percent_of_frequency": 0.51, "cubic_forces_at_classical_thermal_displacements_percent_of_harmonic": 16, "four_phonon_percent_of_heat_carrying_phonons_scattering": 3, "tunnelling_percent_of_conductivity": 1}, "structure": {"cell": {"a": 5.859, "b": 5.975, "c": 8.351}, "sites": [["Mg", "4c", 0.25, 0.25, 0.25], ["Ga", "4e", 0, 0.25, 0.637], ["Rh", "4a", 0, 0, 0], ["O", "8h", 0, 0.0114, 0.2457], ["O", "8i", 0.2409, 0.25, 0.0006]], "relaxed_in": "r²SCAN", "starting_structure": "a calculated one from the Alexandria database"}, "ground_state": {"method": "r²SCAN", "program": "dft", "energy_above_hull_meV_per_atom": 0, "magnetic_order": "none"}, "notes_on_the_results": {"notes": ["The conductivity would be 3% higher without four-phonon scattering, and unchanged in the relaxation-time approximation.", "Our own correction for the longest sound waves, which phono3py's mesh samples poorly, gives 14% of the conductivity.", "By the fitted force constants, the lowest optical mode at Γ is 173 cm⁻¹, with 64% of its kinetic energy on Rh, 18% on Ga and 17% on O (16% on O1); and the lowest mode of the waves that double the cell, at q = (1/2, 0, 1/2), is 104 cm⁻¹, with 53% of its kinetic energy on Rh, 22% on O (12% on O1) and 20% on Ga. A mode can be low because its atoms are heavy, so these shares needn't show which atom is held most loosely.", "A separate calculation of its harmonic spectrum, by frozen waves, found no imaginary mode at its own wavevectors.", "The remaining notes are on the crystal's structure and ground state.", "In our tests on compounds of Rh, Ir, Pd, Pt or Au with oxygen or a halogen, so narrow a gap in r²SCAN was typically 45 to 65% narrower than HSE06's, which may itself be too wide."]}, "run_times": {"this_property": ["Drawing of randomly displaced supercells: 3 s on 4 vCPUs (AMD EPYC).", "r²SCAN single point, 90 runs: from 7 s (56 atoms, 9 k-points) to 19 s (70 atoms, 12 k-points) on 16 vCPUs (AMD EPYC), summing to 18 min.", "r²SCAN single point, 14 runs (42 atoms, 12 k-points): 18 to 25 s each on 4 vCPUs (AMD EPYC), summing to 5.1 min.", "r²SCAN DFPT permittivity and Born charges with their ground state (14 atoms, 144 k-points, further k-points of its own for the field's response): 34 s on 16 vCPUs (AMD EPYC).", "phono3py and FourPhonon, phonon Boltzmann transport with three-phonon scattering and randomly sampled four-phonon processes, after a fit of force constants to given forces (14 atoms, 630 three-phonon q-points): 4.1 min on 16 vCPUs (AMD EPYC).", "Together these used 6.3 vCPU-hours."]}}